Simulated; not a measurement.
{"formula": "La2CuSbS6", "space_group": "P2_1/c", "property": "plasma frequency and Fermi velocity", "method": {"name": "r²SCAN", "program": "The DFT code and BoltzTraP2 26.3.1", "known_error": "In our tests on 28 metals, its plasma frequencies missed the measured ones by 13% in the median and were mostly too high, most of all in the magnets Fe and FeSn, at 1.7 and 2.6 times the measured."}, "notes": ["BoltzTraP2 interpolated the bands from 970 irreducible k-points. The sums over the Fermi surface are at 300 K, without spin–orbit coupling. The plasma frequency is Drude's, unscreened. All electrons are taken to have one mean free path λ, which isn't calculated. Correlations that make electrons heavier are left out.", "The remaining notes are on the crystal's structure and ground state.", "r²SCAN puts Cu's and Ag's filled d levels too high, so such a compound's gap is typically 0.6 to 1.1 eV too narrow, and can close."], "caution": "Some of these results are doubtful; see the notes after them.", "values": {"plasma_frequency_eV": 0.46, "rms_fermi_velocity_1e5_m_per_s": 2.06, "resistivity_times_mean_free_path_1e-16_ohm_m2": 585, "lowest_plasma_frequency_eV": 0.27, "highest_plasma_frequency_eV": 0.55, "resistivity_times_mean_free_path_along_best_axis_1e-16_ohm_m2": 471, "resistivity_times_mean_free_path_along_worst_axis_1e-16_ohm_m2": null}, "structure": {"cell": {"a": 6.542, "b": 7.243, "c": 11.32, "beta": 124.36}, "sites": [["La", "4e", 0.2125, 0.1018, 0.7492], ["Cu", "2a", 0, 0, 0], ["Sb", "2d", 0.5, 0, 0.5], ["S", "4e", 0.1289, 0.1841, 0.4486], ["S", "4e", 0.266, 0.6886, 0.4513], ["S", "4e", 0.3517, 0.0208, 0.241]], "relaxed_in": "r²SCAN", "starting_structure": "a calculated one from the Alexandria database"}, "ground_state": {"method": "r²SCAN", "program": "dft", "energy_above_hull_meV_per_atom": 74, "magnetic_order": "none"}, "notes_on_the_results": {"notes": ["The plasma frequency is 0.55 eV along b, 0.51 at 11° from c and 0.27 at 11° from the normal to the bc plane, with a root mean square of 0.46. On their own k-mesh, these sums have 0.042 states per eV and atom at the Fermi level.", "The resistivity times λ is 471 × 10⁻¹⁶ Ω m² at 16° from the normal to the ab plane, 473 along b and 1100 at 16° from a, with a harmonic mean of 585. A product of over 999 isn't given as a value, since it is only rough, and the k-mesh's noise can make it far too low.", "In this method it has few carriers, whose number rests on a slight overlap of the bands, so these figures are only rough."]}, "run_times": {"this_property": ["r²SCAN single point with band energies, 7 runs (20 atoms, 96 k-points): from 22 s (bands at 55 k-points) to 1.9 min (bands at 970 k-points) on 16 vCPUs (AMD EPYC), summing to 6.4 min.", "BoltzTraP2, band interpolation and Boltzmann transport, 4 runs (20 atoms, 4 bands): from 2 s (140 irreducible k-points) to 7 s (970 irreducible k-points) on 4 vCPUs (AMD EPYC), summing to 16 s.", "Together these used 1.7 vCPU-hours."]}}